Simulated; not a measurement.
{"formula": "Pr3Tl", "space_group": "Pm-3m", "property": "electric field gradients and quadrupole couplings", "method": {"name": "r²SCAN", "program": "our DFT code", "known_error": "In our tests on 74 crystals, none a known magnet or with a U, 83 quadrupole couplings lay typically 10% from the measured ones, but small ones can be far off, and in four salts with nearly degenerate d orbitals Fe's Mössbauer splittings were mostly 1.6 to 3 times too large."}, "notes": ["The gradients are for atoms at rest. Vzz is the tensor's principal value of largest size.", "Spin–orbit coupling is left out, which can move the gradients at and beside Tl. In our tests it moved some heavy elements' by next to nothing, and Bi's in Bi₂Se₃ by over half.", "The gradients are those of the magnetic state, whose order, uneven filling of the orbitals or slight distortion can give a site a gradient or an asymmetry that the structure's symmetry forbids. Where it makes a site's atoms differ, the largest is given.", "In our tests on five metals of lanthanides with 4f in the core, each relaxed in both codes, our DFT code's and VASP's gradients at atoms other than the lanthanide and Pt differed by up to a quarter, and small ones and their asymmetries by more.", "The remaining notes are on the crystal's structure and ground state.", "Pr is calculated as trivalent, with its 4f electrons held in the core, so their moment and levels are left out. Its PAW file is pslibrary's, regenerated with an added f projector that was set by agreement with VASP.", "The ground state's values with spin–orbit coupling are our DFT code's without it, plus the changes that VASP finds in r²SCAN, since our DFT code can't add it with our PAW files that hold 4f electrons in the core."], "caution": "The crystal's structure or ground state is in some doubt; see the notes after the results.", "structure": {"cell": {"a": 5.028}, "sites": [["Pr", "3c", 0, 0.5, 0.5], ["Tl", "1a", 0, 0, 0]], "relaxed_in": "r²SCAN", "starting_structure": "a measured one from the Crystallography Open Database"}, "values": {"sites": {"Pr": {"Vzz_1e21_V_per_m2": null}, "Tl": {"Vzz_1e21_V_per_m2": 0.0}}}, "ground_state": {"method": "r²SCAN", "program": "our DFT code", "energy_above_hull_meV_per_atom": 7, "magnetic_order_without_4f_moments": "ferromagnetic", "kind_of_order_is_decided_in_this_method": false}, "notes_on_the_results": {"notes": ["In 10²¹ V/m², Vzz comes out as +12.4 (asymmetry 0.00) at Pr. That isn't given as a value, since the 4f electrons are frozen as a round shell, which leaves out their own gradient.", "The remaining notes are on the crystal's structure and ground state.", "Its volume ends 6% larger than in the measured structure from which it began, which is beyond the usual error.", "Only estimates put some other structures of this formula higher, so one may still be lower. They rest partly on a stored DFT result in VASP's r²SCAN, shifted by a fit to the scale of our DFT code's r²SCAN, and partly on a structure that a learned potential relaxed, and DFT didn't.", "The magnetic order is undecided, since the lowest states are too close to rank with confidence. DFT often gives a metal weak moments, outside its 4f shells, that the real one lacks, so this one's may not be real."]}, "run_times": {"this_property": ["Our DFT code, r²SCAN single point with electric field gradients (4 atoms, 8,788 k-points, spin-polarised): 33 s on 16 vCPUs (AMD EPYC).", "Our DFT code, r²SCAN single point with electric field gradients (4 atoms, 3,456 k-points, spin-polarised): 64 s on 4 vCPUs (AMD EPYC).", "Together these used 13 vCPU-minutes."]}}